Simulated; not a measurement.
{"formula": "FeCu2Zn8", "space_group": "C2/m", "property": "relaxed structure and formation energy", "method": {"name": "r²SCAN", "program": "dft", "known_error": "On magnetic metals in our tests, it missed measured formation enthalpies by 0.08 eV per atom and volumes by 2% on average. Its competing phases and elements may have used any of our builds. Put on one zero, their energies agreed within 0.13 meV per atom in nine of ten, but about one magnetic run in fifty ended in another state."}, "notes": ["A learned potential took the relaxation's first steps, and DFT finished it. No distortion of lower symmetry was looked for, except any that an order of spins or orbitals brings, so the crystal may be unstable against one.", "The hull is built from a list of measured and predicted phases of these elements, in the same method. Most of those were relaxed by a learned potential and then loosely by DFT, which in a few left the potential's cell as it was.", "In our tests the cohesive energies of 22 transition metals missed by 0.4 eV per atom on average, and a compound carries its elements' errors in proportion.", "The states at the Fermi level are averaged over about 0.1 eV.", "A label such as Zn1 counts that element's sites, in the structure's order.", "The formation energy is relative to ferromagnetic bcc Fe, fcc Cu and hcp Zn.", "Our list of phases has no other structure of this formula, so none was compared.", "r²SCAN puts the magnetic metals Cr, Fe and Co too low in energy beside many of their compounds, so one that has been made can seem unstable, most of all where that element is among its competing phases. In our tests, the formation energies of CoSb, Co₂P, Zr₂Co, HfCo₂, FeGe, FeSi and Cr₃Si lay about 0.1 to 0.2 eV per atom above measured ones, but those of Pt's alloys with Cr or Fe (CrPt₃, FePt, FePt₃ and Fe₃Pt) lay about as far below.", "r²SCAN can give a metal moments that are too large, or that the real one lacks, and can choose the wrong order."], "values": {"formation_energy_eV_per_atom": -0.036, "energy_above_hull_meV_per_atom": 38, "cohesive_energy_eV_per_atom": 2.24, "band_gap_eV": 0.0, "states_at_fermi_level_per_eV_per_atom": 0.25, "unenhanced_sommerfeld_coefficient_mJ_per_K2_per_mol_of_atoms": 0.58, "density_g_per_cm3": 8.15, "volume_Å3_per_atom": 13.08, "magnetic_order": "antiferromagnetic", "kind_of_order_is_decided_in_this_method": true, "net_moment_μB_per_formula_unit": 0.0, "dimensions_of_bonding": 3, "is_polar": false, "nearest_neighbours_Å": {"Cu–Zn": 2.57, "Zn–Zn": 2.6, "Fe–Zn": 2.63}, "neighbours": {"Fe": "12 Zn at 2.63 to 2.68 Å [cuboctahedron]", "Cu": "10 Zn at 2.57 to 2.68 Å and 2 Cu at 2.64 Å [cuboctahedron]", "Zn1": "3 Cu (1 at 2.57 and 2 at 2.64 Å), 8 Zn at 2.60 to 2.70 Å and 1 Fe at 2.68 Å [cuboctahedron]", "Zn2": "3 Cu (1 at 2.60 and 2 at 2.66 Å), 8 Zn at 2.60 to 2.67 Å and 1 Fe at 2.64 Å [cuboctahedron]", "Zn3": "3 Cu (2 at 2.59 and 1 at 2.63 Å), 7 Zn (4 at 2.63, 1 at 2.66 and 2 at 2.67 Å) and 2 Fe at 2.66 Å [cuboctahedron]", "Zn4": "9 Zn at 2.62 to 2.73 Å, 2 Fe at 2.63 Å and 1 Cu at 2.68 Å [cuboctahedron]"}, "shortest_distances_of_other_pairs_Å": {"Fe–Cu": 3.67, "Fe–Fe": 3.75}, "lowest_mixture_of_other_formulas": [{"formula": "Cu17Zn35", "space_group": "P1", "share_of_atoms": 0.464, "formation_energy_eV_per_atom": -0.115, "structure_is_from": "the Materials Project"}, {"formula": "Fe4Zn9", "space_group": "I-43m", "share_of_atoms": 0.295, "formation_energy_eV_per_atom": -0.031, "structure_is_from": "the Materials Project"}, {"formula": "CuZn7", "space_group": "P-6m2", "share_of_atoms": 0.24, "formation_energy_eV_per_atom": -0.048, "structure_is_from": "Alexandria"}], "energy_above_that_mixture_meV_per_atom": 38}, "structure": {"cell": {"a": 13.447, "b": 3.755, "c": 5.917, "beta": 105.62}, "sites": [["Fe", "2a", 0, 0, 0], ["Cu", "4i", 0.2688, 0, 0.3596], ["Zn", "4i", 0.0945, 0, 0.4605], ["Zn", "4i", 0.1819, 0, 0.9099], ["Zn", "4i", 0.3631, 0, 0.8111], ["Zn", "4i", 0.4531, 0, 0.2646]], "relaxed_in": "r²SCAN", "before_relaxation": {"source": "a calculated one from the Alexandria database", "space_group": "C2/m", "cell": {"a": 13.706, "b": 3.789, "c": 6.032, "beta": 106.59}, "sites": [["Fe", "2a", 0, 0, 0], ["Cu", "4i", 0.2701, 0, 0.3594], ["Zn", "4i", 0.095, 0, 0.4568], ["Zn", "4i", 0.18, 0, 0.9113], ["Zn", "4i", 0.3633, 0, 0.8131], ["Zn", "4i", 0.4543, 0, 0.2633]]}}, "run_times": {"relaxation_and_ground_state": ["The learned potential PET-OMat, first guess at the structure, which DFT may not use (11 atoms): 7 s on 4 vCPUs (AMD EPYC).", "r²SCAN single point, 2 runs (11 atoms): 19 s (72 k-points, spin-polarised) and 30 s (360 k-points, light settings) on 4 vCPUs (AMD EPYC).", "r²SCAN single point, 13 runs (spin-polarised): from 10 s (11 atoms, 360 k-points, light settings) to 50 s (22 atoms, 192 k-points, light settings) on 16 vCPUs, summing to 5.8 min.", "r²SCAN relaxation, 5 runs (spin-polarised): from 26 s (11 atoms, 240 k-points, 6 steps) to 47 s (22 atoms, 400 k-points, 4 steps) on 16 vCPUs (AMD EPYC), summing to 2.9 min.", "r²SCAN single point with band energies (22 atoms, 400 k-points, bands at 232 k-points, spin-polarised): 95 s on 16 vCPUs (AMD EPYC).", "Together these used 2.8 vCPU-hours."]}}